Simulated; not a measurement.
{"formula": "CsKMoBr6", "space_group": "P312", "property": "effective masses", "method": {"name": "r²SCAN+U+rVV10 without spin–orbit coupling or phonons, as the bare bands' conductivity masses, averaged over each edge's carriers at 300 K", "program": "The DFT code and BoltzTraP2 26.3.1"}, "notes": ["A carrier's mass is the harmonic mean over directions.", "The distance to the next band is the least at one k-point, among the states within 0.1 eV of the edge.", "The moments are held in their order, which a real crystal may have lost at 300 K. Another order, even of nearly the same energy, can halve or double a heavy mass.", "Values are capped at 50 mₑ. A heavier mass is only rough, and the interpolation's noise can make it far too light.", "These masses can depend strongly on the U, and with the same U two codes differed by a quarter in one of our tests. Real carriers in such a crystal may hop as small polarons, which are left out.", "The remaining notes are on the crystal's structure and ground state.", "r²SCAN+U+rVV10 can choose the wrong magnetic order, or give one to a crystal that really has none."], "caution": "Some of these results are doubtful; see the notes after them.", "structure": {"cell": {"a": 7.86, "c": 6.81}, "sites": [["Cs", "1a", 0, 0, 0], ["K", "1d", "1/3", "2/3", 0.5], ["Mo", "1f", "2/3", "1/3", 0.5], ["Br", "6l", 0.4061, 0.0647, 0.7192]], "relaxed_in": "r²SCAN+U+rVV10 (U = 2.7 eV on Mo)", "starting_structure": "a calculated one from the Alexandria database"}, "values": {"electron_mass_mₑ": 6.5, "electron_masses_by_direction_mₑ": {"in the ab plane": 4.8, "along c": 21}, "electron_density_of_states_mass_mₑ": 3.9, "effective_density_of_conduction_states_at_300_K_per_cm3": 1.9e+20, "distance_to_the_next_conduction_band_of_its_spin_eV": 1.38, "hole_mass_mₑ": 17, "hole_masses_by_direction_mₑ": {"in the ab plane": 13, "along c": "over 50"}, "hole_density_of_states_mass_mₑ": 13, "effective_density_of_valence_states_at_300_K_per_cm3": 1.1e+21, "distance_to_the_next_valence_band_of_its_spin_eV": 0.0}, "ground_state": {"method": "r²SCAN+U+rVV10", "program": "dft", "energy_above_hull_meV_per_atom": 123, "magnetic_order": "antiferromagnetic", "kind_of_order_is_decided_in_this_method": false}, "notes_on_the_results": {"notes": ["Holes: 12.6 mₑ in the ab plane and 75 along c, with a harmonic mean of 17.5. Their density-of-states mass, with all bands and valleys, is 12.8 mₑ. At the edge's own wavevector, the next band of its spin lies 0.17 eV lower. Among the states within 0.1 eV of the edge, that vertical distance falls to zero.", "The magnetic cell is twice as large as the crystal's primitive cell. That folds the bands, so the next band can be the same one, brought from another wavevector.", "The remaining notes are on the crystal's structure and ground state.", "The magnetic order is undecided, since the lowest states are too close to rank with confidence.", "The gap depends on the order: in r²SCAN+U+rVV10 and on the same k-points, another state, with a net moment of 2.0 μB per formula unit, has a gap that is 0.20 eV narrower.", "The gap in r²SCAN+U+rVV10 may be too narrow, but a U on Mo or W can also open a gap in a crystal that is really a metal."], "on_the_method": {"known_error": "We have no test on magnets or on bands as narrow as its electrons' and holes', whose masses depend strongly on the functional and the U, and whose real carriers often hop as small polarons."}}, "run_times": {"this_property": ["r²SCAN+U+rVV10 single point with band energies, 5 runs (18 atoms, 75 k-points, spin-polarised): from 14 s (bands at 1 k-point) to 4.6 min (bands at 320 k-points) on 16 vCPUs (Intel Xeon), summing to 10 min.", "BoltzTraP2, band interpolation and Boltzmann transport (18 atoms, 20 bands, 70 irreducible k-points): 4 s on 4 vCPUs (AMD EPYC).", "Together these used 2.7 vCPU-hours."]}}